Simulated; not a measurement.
{"formula": "Tl3AsS4", "space_group": "Pnma", "property": "relaxed structure and ground state", "method": {"name": "PBE+D3", "program": "dft", "in_general": "The crystal is relaxed with density functional theory in a plane-wave PAW code, using PBE+D3, with spin. That is PBE, a GGA functional, with the D3(BJ) correction for dispersion forces. DFT starts from a learned potential's guess (PET-MAD or PET-OMat) where that lies near the starting structure, and from the starting structure too where the guess goes far. A few collinear magnetic orders are tried wherever a moment survives, and the relaxation keeps the starting symmetry unless such an order lowers it. All this is at 0 K, for perfectly ordered crystals, without zero-point energy, spin–orbit coupling or a Hubbard U.", "caveats": ["Spin–orbit coupling, which is left out, may narrow this gap. In our tests on 202 insulators with thallium, pooled over methods from PBE and r²SCAN to hybrids and G₀W₀, it took 0.15 eV off the gap in the median, and up to 1.0."]}, "caution": "Some of these results are doubtful; see the notes after them.", "values": {"volume_Å3_per_atom": 29.41, "density_g_per_cm3": 5.76, "formation_energy_eV_per_atom": -0.319, "band_gap_eV": 1.57, "least_direct_gap_eV": 1.63, "magnetic_order": "none"}, "structure": {"cell": {"a": 9.058, "b": 11.086, "c": 9.373}, "sites": [["Tl", "4c", 0.1269, 0.25, 0.1011], ["Tl", "8d", 0.0631, 0.551, 0.3061], ["As", "4c", 0.2269, 0.25, 0.5232], ["S", "4c", 0.193, 0.25, 0.757], ["S", "4c", 0.5078, 0.25, 0.0756], ["S", "8d", 0.1495, 0.5871, 0.9673]], "relaxed_in": "PBE+D3", "starting_structure": "a measured one from the Crystallography Open Database", "before_relaxation": {"space_group": "Pnma", "cell": {"a": 8.894, "b": 10.855, "c": 9.079}, "sites": [["Tl", "4c", 0.1163, 0.25, 0.1094], ["Tl", "8d", 0.0612, 0.5494, 0.3042], ["As", "4c", 0.2193, 0.25, 0.5256], ["S", "4c", 0.194, 0.25, 0.7662], ["S", "4c", 0.496, 0.25, 0.068], ["S", "8d", 0.1557, 0.5869, 0.9646]]}}, "measured": ["Measured at an unlisted temperature: a = 8.894 Å, b = 10.855 Å and c = 9.079 Å (Wilson et al., American Mineralogist 78, 1096, 1993; COD 9001566). The relaxed volume is 7.4% larger. In the measured cell, the relaxed fractional coordinates put every atom within 0.13 Å of its measured place."], "notes_on_the_results": {"notes": ["Relaxed Tl₃AsS₄: space group Pnma, 32 atoms in the primitive cell, 29.41 Å³ per atom, 5.76 g/cm³", "Neighbours: Tl1 has 5 S at 3.15 to 3.46 Å [2 more S at 3.95 Å]. Tl2 has 7 S at 3.16 to 3.55 Å. As has 4 S (3 at 2.19 and 1 at 2.21 Å) [AsS₄ tetrahedron]. S1 has 1 As at 2.21 Å and 5 Tl (2 at 3.16, 2 at 3.26 and 1 at 3.28 Å). S2 has 1 As at 2.19 Å and 6 Tl at 3.22 to 3.55 Å. S3 has 1 As at 2.19 Å and 4 Tl at 3.15 to 3.55 Å. The shortest Tl–As distance is 3.79 Å and Tl–Tl 3.89 Å.", "Formation energy: −0.319 eV per atom, from hcp Tl (space group P6_3/mmc), grey As (space group R-3m) and orthorhombic S₈ (space group Fddd).", "D3's coefficients for Tl aren't steady in this crystal. As its lengths go from 85% to 102%, their change moves D3's energy by 46 meV per atom, by the program s-dftd3. In our tests of HSE06+D3, crystals in which it moved by over 8 meV per atom typically came out 2% larger in volume than in r²SCAN+rVV10, and others 3% smaller. So this cell and its energy may be false.", "Magnetism: no moments survive from a start with parallel spins.", "Band gap (PBE+D3): 1.57 eV, indirect, from the zone-boundary point k = (0, 0, 0.5) to a point near k = (0.17, 0, 0). The least direct gap is 1.63 eV, at a point near k = (0, 0, 0.17). Spin–orbit coupling, which is left out, may narrow this gap. In our tests on 202 insulators with thallium, pooled over methods from PBE and r²SCAN to hybrids and G₀W₀, it took 0.15 eV off the gap in the median, and up to 1.0. Here k is in the reciprocal axes of the conventional cell."], "on_the_method": {"caveats": ["D3's coefficients for Tl aren't steady in this crystal. As its lengths go from 85% to 102%, their change moves D3's energy by 46 meV per atom, by the program s-dftd3. In our tests of HSE06+D3, crystals in which it moved by over 8 meV per atom typically came out 2% larger in volume than in r²SCAN+rVV10, and others 3% smaller. So this cell and its energy may be false.", "D3's coefficients change steeply with this crystal's size, which may have given it a false cell, energy, modulus or magnetic order."]}}, "run_times": {"this_calculation": ["The learned potential PET-MAD, first guess at the structure, which DFT may not use (32 atoms): 12 s on 4 vCPUs (Intel Xeon).", "PBE+D3 single point (32 atoms, 18 k-points, spin-polarised): 92 s on 4 vCPUs (Intel Xeon).", "PBE+D3 relaxation, 2 runs (32 atoms): 11 s (54 k-points, 2 steps) and 20 s (18 k-points, 8 steps) on 16 vCPUs (AMD EPYC).", "PBE+D3 single point with band energies, 2 runs (32 atoms, 18 k-points): 15 s (bands at 31 k-points) and 46 s (bands at 49 k-points) on 16 vCPUs.", "PBE+D3 single point with band energies (32 atoms, 18 k-points, bands at 7 k-points): 17 s on 4 vCPUs (AMD EPYC).", "s-dftd3, D3 dispersion energies at several volumes (32 atoms): 1 s on 4 vCPUs (Intel Xeon).", "Together these used 33 vCPU-minutes."]}}